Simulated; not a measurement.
{"formula": "Sr2DyCu2GaO7", "space_group": "Ima2", "property": "Bader charges", "method": {"name": "r²SCAN+U (U = 3 eV on Cu), with Bader's analysis of the density", "program": "our DFT code", "known_error": "In our tests on ten compounds of lanthanides with 4f in the core, our DFT code's charge on the lanthanide was 0.03 to 0.08 e higher than VASP's, and no other element's differed by more."}, "notes": ["Sites are numbered by element in the order of the structure's list, and are given only where an element's atoms differ by 0.05 e or more.", "A Bader charge is not an oxidation state: in a salt it's usually smaller, and in an alloy it also counts how the atoms share the space.", "Our own script averages the atoms' charges, and gives any maximum of the density on a bond between two like atoms of a non-metal or metalloid to those atoms.", "The remaining notes are on the crystal's structure and ground state.", "Dy is calculated as trivalent, with its 4f electrons held in the core, so their moment and levels are left out. Its PAW file is pslibrary's, regenerated with an added f projector that was set by agreement with VASP.", "In our tests on ten oxides and oxychlorides of divalent Cu, the gap in r²SCAN with a U missed measured ones by 0.4 eV on average, and was from 1.0 too narrow to 0.4 too wide.", "r²SCAN+U can choose the wrong magnetic order, or give one to a crystal that really has none."], "values": {"mean_charges_e": {"Sr": 1.61, "Dy": 2.19, "Cu": 1.1, "Ga": 1.84, "O": -1.35}, "charges_of_unlike_sites_e": {"O1": -1.41, "O2": -1.31, "O3": -1.31, "O4": -1.41}, "mean_basin_volumes_Å3": {"Sr": 16.4, "Dy": 12.7, "Cu": 9.6, "Ga": 9.6, "O": 13.4}}, "structure": {"cell": {"a": 22.832, "b": 5.473, "c": 5.382}, "sites": [["Sr", "8c", 0.1506, 0.0155, 0], ["Dy", "4a", 0, 0, 0.0028], ["Cu", "8c", 0.0723, 0.5007, 0.0033], ["Ga", "4b", 0.25, 0.5703, 0.9608], ["O", "4b", 0.25, 0.618, 0.6115], ["O", "8c", 0.0618, 0.2446, 0.2482], ["O", "8c", 0.0641, 0.7548, 0.7584], ["O", "8c", 0.176, 0.0425, 0.5253]], "relaxed_in": "r²SCAN+U (U = 3 eV on Cu)", "starting_structure": "a calculated one from the Materials Project"}, "ground_state": {"method": "r²SCAN+U", "program": "our DFT code", "energy_above_hull_meV_per_atom": 0, "magnetic_order_without_4f_moments": "antiferromagnetic"}, "run_times": {"this_property": ["Our DFT code, r²SCAN+U single point with Bader charges (26 atoms, 147 k-points, spin-polarised): 2.0 min on 16 vCPUs (AMD EPYC)."]}}